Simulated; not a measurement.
{"formula": "Ca2Pd15Ag2", "space_group": "R-3m", "property": "Bader charges", "method": {"name": "r²SCAN, with Bader's analysis of the density", "program": "our DFT code", "known_error": "In our tests on over 100 crystals, our DFT code's and VASP's mean charges of an element differed by 0.01 e in the median, and by about 0.3 e at most, in perchlorates, where our DFT code's match a calculation with all the electrons."}, "notes": ["Sites are numbered by element in the order of the structure's list, and are given only where an element's atoms differ by 0.05 e or more.", "A Bader charge is not an oxidation state: in a salt it's usually smaller, and in an alloy it also counts how the atoms share the space.", "Our own script averages the atoms' charges, and gives any maximum of the density on a bond between two like atoms of a non-metal or metalloid to those atoms.", "Electrons between the atoms, as in an electride, count as an atom's unless the density has a maximum there."], "structure": {"cell": {"a": 9.136, "c": 13.457}, "sites": [["Ca", "6c", 0, 0, 0.3436], ["Pd", "9d", 0.5, 0, 0.5], ["Pd", "18f", 0.3073, 0, 0], ["Pd", "18h", 0.1645, 0.8355, 0.4896], ["Ag", "6c", 0, 0, 0.0997]], "relaxed_in": "r²SCAN", "starting_structure": "a calculated one from the Alexandria database"}, "values": {"mean_charges_e": {"Ca": 1.48, "Pd": -0.22, "Ag": 0.14}, "charges_of_unlike_sites_e": {"Pd1": -0.16, "Pd2": -0.22, "Pd3": -0.24}, "mean_basin_volumes_Å3": {"Ca": 13.8, "Pd": 17.5, "Ag": 16.9}}, "ground_state": {"method": "r²SCAN", "program": "our DFT code", "energy_above_hull_meV_per_atom": 23, "magnetic_order": "none"}, "run_times": {"this_property": ["Our DFT code, r²SCAN single point with Bader charges (19 atoms, 7×7×7 k-mesh): 34 s on 16 vCPUs (Intel Xeon)."]}}